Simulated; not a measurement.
{"material": "amorphous B₂Ca₂O₅ on monolayer WSe₂", "family": "amorphous insulators on monolayer channels", "design": {"channel": "WSe2", "host": "B", "guest": "Ca", "share": 0.5, "nitrogen": 0}, "what": "one cell of amorphous B₂Ca₂O₅", "formula": "Ca28B28O70", "method": "Quenched from the melt with the learned potential PET-MAD, which also gave the vibrations, and relaxed with its cell in r²SCAN (our DFT code). The gap with vibrations is from one snapshot, so its difference from the gap at rest is noisy. A gap is at Γ. It passes over one filled level for every 20 anions, and up to as many empty ones that are spread over fewer than ten atoms. The optical permittivity is from r²SCAN in VASP.", "check_against_measurements": {"summary": "This method failed its check, against 20 barriers for holes by photoemission on MoS₂ and WS₂ of one or more layers. A change of insulator was 1.31 eV off (root mean square), where 0.5 was allowed and predicting no change gives 1.28. The values were 1.0 eV off, and the worst, one each of TiO₂ and ZnO, 2.5 eV. Three changes of channel on silica were 0.95 eV off, against 0.57. Six conduction edges by internal photoemission were from 0.4 eV too low to 1.4 eV too high. These figures are from before hydrogen was tethered to the anions in the melt. The channel's gap, which the barrier for electrons subtracts, is unchecked, as are the density, the permittivity and the bonds.", "properties": {}}, "caveats": ["By our own rule, a cell is partly crystallised if its cations' strongest Bragg peak is over half a perfect crystal's. Glassy ones have 0.15 to 0.4 of it, and some lie between.", "The hybrid's gaps of these glasses can miss those of real films by about 2 eV either way. Silica's is 9.9 eV against a measured 8.9 (Afanas'ev and Stesmans, 2000)."], "quench_ps": 14.1, "partly_crystallised": false, "density_g_cm3": 2.26, "optical_permittivity_zz": 2.433, "gap_ev": {"r2scan": 4.19, "hse06": 5.177, "dielectric_dependent_pbe0": 7.36, "dielectric_dependent_pbe0_with_vibrations": 6.987}, "cations": {"B": {"anions_around": 2.893, "median_bond_angstrom": 1.366}, "Ca": {"anions_around": 6.25, "median_bond_angstrom": 2.381}}, "largest_force_left_ev_angstrom": 0.194, "structure_from_learned_potential": {"lattice_angstrom": [[12.668, 0.0, 0.0], [0.0, 12.668, 0.0], [0.0, 0.0, 12.668]], "sites_fractional": [["B", 0.2529, 0.8322, 0.0537], ["Ca", 0.8572, 0.3163, 0.9533], ["O", 0.5526, 0.9498, 0.6019], ["O", 0.665, 0.5381, 0.0872], ["Ca", 0.2237, 0.4548, 0.256], ["B", 0.4929, 0.4528, 0.226], ["O", 0.4686, 0.9264, 0.2439], ["B", 0.7206, 0.3231, 0.7656], ["Ca", 0.0584, 0.1086, 0.3086], ["O", 0.5158, 0.977, 0.42], ["O", 0.7066, 0.731, 0.7274], ["O", 0.1535, 0.2351, 0.9035], ["Ca", 0.3437, 0.9313, 0.4024], ["O", 0.0898, 0.5721, 0.3232], ["B", 0.7371, 0.2388, 0.1432], ["O", 0.6715, 0.8517, 0.9559], ["B", 0.9502, 0.5536, 0.9233], ["O", 0.2519, 0.4396, 0.0799], ["B", 0.3581, 0.4291, 0.0842], ["Ca", 0.9878, 0.5717, 0.1631], ["O", 0.6963, 0.2265, 0.7213], ["O", 0.2098, 0.6708, 0.4311], ["Ca", 0.1639, 0.7611, 0.5824], ["O", 0.8046, 0.9228, 0.1623], ["O", 0.6939, 0.948, 0.476], ["O", 0.5149, 0.56, 0.2031], ["O", 0.8744, 0.6291, 0.9025], ["Ca", 0.8789, 0.9741, 0.5504], ["B", 0.7377, 0.877, 0.4004], ["Ca", 0.7639, 0.2669, 0.5665], ["O", 0.8923, 0.7143, 0.115], ["Ca", 0.104, 0.2593, 0.5225], ["O", 0.0352, 0.5756, 0.9866], ["O", 0.6878, 0.0208, 0.8688], ["O", 0.2831, 0.1028, 0.972], ["B", 0.165, 0.0043, 0.4763], ["B", 0.5274, 0.212, 0.5946], ["O", 0.6091, 0.0471, 0.2715], ["O", 0.9418, 0.0692, 0.6895], ["B", 0.8881, 0.2409, 0.4084], ["O", 0.0634, 0.4352, 0.5365], ["O", 0.3906, 0.1693, 0.3341], ["B", 0.0519, 0.3085, 0.1562], ["Ca", 0.7424, 0.4242, 0.2572], ["B", 0.9723, 0.8221, 0.7166], ["O", 0.1569, 0.8145, 0.0435], ["O", 0.0512, 0.6216, 0.5031], ["B", 0.5972, 0.6005, 0.1399], ["O", 0.7511, 0.333, 0.0962], ["B", 0.0247, 0.532, 0.5657], ["O", 0.9586, 0.5439, 0.6467], ["Ca", 0.8341, 0.733, 0.2775], ["O", 0.8478, 0.1426, 0.4341], ["O", 0.0216, 0.8566, 0.6271], ["O", 0.7295, 0.1459, 0.0792], ["O", 0.8909, 0.7464, 0.7043], ["Ca", 0.573, 0.1624, 0.8255], ["O", 0.6006, 0.7083, 0.1356], ["B", 0.7914, 0.7938, 0.7093], ["O", 0.5815, 0.2294, 0.5114], ["B", 0.5336, 0.9824, 0.3093], ["O", 0.1902, 0.011, 0.3706], ["O", 0.7285, 0.2281, 0.2477], ["O", 0.8257, 0.3318, 0.4109], ["B", 0.0656, 0.1773, 0.8428], ["B", 0.6618, 0.956, 0.9504], ["O", 0.7797, 0.3952, 0.7089], ["Ca", 0.1256, 0.4123, 0.9621], ["B", 0.2917, 0.6829, 0.3548], ["O", 0.1205, 0.0718, 0.87], ["O", 0.4615, 0.9944, 0.8495], ["Ca", 0.5671, 0.2186, 0.3291], ["O", 0.5646, 0.3912, 0.2727], ["O", 0.4725, 0.1965, 0.6751], ["O", 0.3951, 0.4152, 0.1956], ["O", 0.3584, 0.764, 0.3721], ["O", 0.9934, 0.2545, 0.3856], ["O", 0.3001, 0.6192, 0.271], ["O", 0.6088, 0.0082, 0.0376], ["O", 0.1511, 0.4603, 0.7823], ["O", 0.1986, 0.6383, 0.7075], ["O", 0.8581, 0.5507, 0.2851], ["Ca", 0.4189, 0.0272, 0.0443], ["B", 0.3146, 0.226, 0.3634], ["O", 0.0557, 0.4008, 0.2134], ["Ca", 0.9696, 0.439, 0.3711], ["Ca", 0.615, 0.8876, 0.7513], ["Ca", 0.9833, 0.3863, 0.7183], ["O", 0.2896, 0.9518, 0.7589], ["O", 0.3509, 0.8495, 0.0686], ["O", 0.7875, 0.9016, 0.6996], ["Ca", 0.0283, 0.1231, 0.0455], ["Ca", 0.4305, 0.7329, 0.2121], ["O", 0.5523, 0.1838, 0.0156], ["O", 0.9252, 0.9607, 0.0172], ["O", 0.6793, 0.8198, 0.3326], ["O", 0.9402, 0.4538, 0.8784], ["O", 0.9613, 0.1836, 0.881], ["Ca", 0.8743, 0.0028, 0.8426], ["O", 0.8457, 0.8813, 0.3968], ["Ca", 0.5952, 0.3832, 0.0099], ["Ca", 0.1206, 0.9944, 0.6977], ["B", 0.1159, 0.6171, 0.4132], ["B", 0.89, 0.9715, 0.1196], ["O", 0.4304, 0.4285, 0.0093], ["O", 0.2147, 0.9283, 0.5373], ["Ca", 0.7884, 0.0573, 0.2871], ["O", 0.996, 0.3092, 0.062], ["B", 0.9764, 0.1682, 0.6766], ["O", 0.0962, 0.0758, 0.5209], ["B", 0.3733, 0.9762, 0.8036], ["B", 0.1746, 0.5502, 0.7456], ["Ca", 0.6395, 0.8788, 0.1631], ["B", 0.2014, 0.1347, 0.9173], ["O", 0.0731, 0.2003, 0.7285], ["O", 0.9371, 0.245, 0.6149], ["O", 0.2417, 0.2862, 0.3956], ["O", 0.6884, 0.3389, 0.8684], ["O", 0.9956, 0.8619, 0.8128], ["B", 0.5865, 0.9573, 0.5046], ["O", 0.943, 0.0452, 0.1852], ["Ca", 0.992, 0.7771, 0.9797], ["O", 0.1047, 0.2176, 0.1817], ["Ca", 0.8152, 0.5791, 0.7403], ["B", 0.6301, 0.1187, 0.0444], ["Ca", 0.7504, 0.6919, 0.0143]]}, "structure_after_r2scan": {"lattice_angstrom": [[11.828, 0.835, -0.482], [0.835, 12.013, 0.653], [-0.482, 0.653, 13.282]], "sites_fractional": [["B", 0.2244, 0.8234, 0.0853], ["Ca", 0.8489, 0.3458, 0.9029], ["O", 0.5346, 0.9079, 0.5599], ["O", 0.6684, 0.5273, 0.101], ["Ca", 0.1963, 0.5692, 0.1714], ["B", 0.4838, 0.4714, 0.2312], ["O", 0.5136, 0.9414, 0.2036], ["B", 0.6582, 0.3478, 0.7639], ["Ca", 0.0936, 0.1218, 0.298], ["O", 0.5326, 0.9065, 0.383], ["O", 0.6739, 0.7481, 0.7719], ["O", 0.1445, 0.2532, 0.8285], ["Ca", 0.362, 0.9505, 0.4627], ["O", 0.0846, 0.593, 0.3048], ["B", 0.77, 0.2351, 0.1403], ["O", 0.7385, 0.8718, 0.9509], ["B", 0.9245, 0.5476, 0.8985], ["O", 0.2552, 0.5191, 0.0247], ["B", 0.3677, 0.4995, 0.0546], ["Ca", 0.8803, 0.505, 0.1007], ["O", 0.5863, 0.2962, 0.7], ["O", 0.183, 0.7109, 0.4049], ["Ca", 0.1122, 0.766, 0.5508], ["O", 0.8814, 0.8896, 0.1782], ["O", 0.7116, 0.8613, 0.4872], ["O", 0.537, 0.5727, 0.2235], ["O", 0.8106, 0.5427, 0.9146], ["Ca", 0.8597, 0.9715, 0.5652], ["B", 0.7815, 0.8365, 0.4055], ["Ca", 0.7657, 0.2779, 0.5952], ["O", 0.8326, 0.6925, 0.0973], ["Ca", 0.0895, 0.224, 0.5162], ["O", 0.997, 0.5935, 0.9586], ["O", 0.6661, 0.0565, 0.8666], ["O", 0.3372, 0.1733, 0.9163], ["B", 0.1509, 0.9989, 0.533], ["B", 0.5589, 0.203, 0.6422], ["O", 0.6324, 0.0445, 0.3021], ["O", 0.8629, 0.1083, 0.6837], ["B", 0.8561, 0.2255, 0.4113], ["O", 0.0623, 0.4234, 0.5145], ["O", 0.4005, 0.1572, 0.3861], ["B", 0.0818, 0.3325, 0.1198], ["Ca", 0.7197, 0.4319, 0.2871], ["B", 0.9595, 0.803, 0.759], ["O", 0.1436, 0.7658, 0.082], ["O", 0.0386, 0.6235, 0.472], ["B", 0.594, 0.6068, 0.1365], ["O", 0.8023, 0.3096, 0.0685], ["B", 0.0057, 0.5264, 0.5279], ["O", 0.9329, 0.5434, 0.6], ["Ca", 0.896, 0.6904, 0.2647], ["O", 0.8215, 0.1223, 0.4344], ["O", 0.0017, 0.8196, 0.6677], ["O", 0.7444, 0.1292, 0.1079], ["O", 0.8741, 0.732, 0.7709], ["Ca", 0.511, 0.202, 0.8483], ["O", 0.576, 0.7188, 0.1044], ["B", 0.7651, 0.8005, 0.7537], ["O", 0.6053, 0.1979, 0.5536], ["B", 0.5619, 0.9676, 0.293], ["O", 0.1876, 0.0642, 0.4536], ["O", 0.752, 0.2496, 0.2363], ["O", 0.7836, 0.3194, 0.4307], ["B", 0.0659, 0.1581, 0.8462], ["B", 0.6786, 0.9753, 0.9458], ["O", 0.7446, 0.398, 0.725], ["Ca", 0.1395, 0.449, 0.9266], ["B", 0.2652, 0.7427, 0.3367], ["O", 0.1593, 0.0928, 0.9234], ["O", 0.4657, 0.932, 0.8969], ["Ca", 0.6057, 0.2065, 0.3795], ["O", 0.5325, 0.3848, 0.2963], ["O", 0.4963, 0.1334, 0.6913], ["O", 0.3876, 0.4728, 0.1655], ["O", 0.3107, 0.8366, 0.3514], ["O", 0.9646, 0.2347, 0.3788], ["O", 0.2967, 0.6765, 0.2651], ["O", 0.631, 0.0055, 0.0378], ["O", 0.2089, 0.4741, 0.7626], ["O", 0.2422, 0.6515, 0.6605], ["O", 0.8686, 0.5122, 0.2696], ["Ca", 0.4259, 0.0278, 0.0482], ["B", 0.308, 0.2227, 0.3846], ["O", 0.0773, 0.4278, 0.1685], ["Ca", 0.0292, 0.4144, 0.3314], ["Ca", 0.5755, 0.9479, 0.7225], ["Ca", 0.049, 0.3956, 0.7001], ["O", 0.2952, 0.8456, 0.8366], ["O", 0.3079, 0.8786, 0.0907], ["O", 0.7656, 0.9099, 0.7171], ["Ca", 0.0299, 0.1419, 0.0457], ["Ca", 0.4452, 0.7728, 0.2339], ["O", 0.5511, 0.196, 0.033], ["O", 0.9507, 0.9773, 0.0284], ["O", 0.7404, 0.791, 0.3236], ["O", 0.9622, 0.4816, 0.8226], ["O", 0.9578, 0.1865, 0.8796], ["Ca", 0.8635, 0.0189, 0.8467], ["O", 0.8859, 0.8708, 0.4181], ["Ca", 0.6036, 0.382, 0.0201], ["Ca", 0.1356, 0.9209, 0.7378], ["B", 0.1069, 0.6357, 0.3904], ["B", 0.9383, 0.9676, 0.1307], ["O", 0.4539, 0.5018, 0.9974], ["O", 0.2217, 0.9044, 0.5783], ["Ca", 0.8231, 0.0319, 0.2895], ["O", 0.0302, 0.341, 0.0212], ["B", 0.9621, 0.1517, 0.6886], ["O", 0.0497, 0.0338, 0.5699], ["B", 0.3796, 0.8866, 0.8695], ["B", 0.2296, 0.5636, 0.7137], ["Ca", 0.7045, 0.8413, 0.1427], ["B", 0.2271, 0.1751, 0.8915], ["O", 0.0566, 0.0982, 0.757], ["O", 0.97, 0.2541, 0.6386], ["O", 0.2114, 0.2822, 0.3852], ["O", 0.6443, 0.3365, 0.8645], ["O", 0.9933, 0.8566, 0.8384], ["B", 0.5945, 0.8917, 0.4801], ["O", 0.9827, 0.0439, 0.1914], ["Ca", 0.9526, 0.782, 0.005], ["O", 0.1284, 0.2271, 0.1651], ["Ca", 0.801, 0.5755, 0.7158], ["B", 0.6412, 0.1172, 0.0608], ["Ca", 0.6905, 0.6899, 0.9618]]}, "run_times": ["r²SCAN and HSE06 on the channel in our DFT code, 2 runs (3 to 12 atoms): 24 to 45 s each on 16 vCPUs (AMD EPYC, Intel Xeon).", "melt, quench and vibrations of the glass with PET-MAD, 6 runs (126 atoms): 2,785 to 2,914 s each on 4 vCPUs (AMD EPYC).", "r²SCAN relaxation of the glass in our DFT code, 6 runs (126 atoms): 351 to 1,269 s each on 16 vCPUs (AMD EPYC).", "levels of the glass in our DFT code, once with HSE06 and twice with dielectric-dependent PBE0, 6 runs (126 atoms): 346 to 601 s each on 16 vCPUs (AMD EPYC, Intel Xeon).", "melt and quench of the film with PET-MAD, 16 runs (156 atoms): 1,121 to 3,226 s each on 4 vCPUs (AMD EPYC, Intel Xeon).", "relaxation of the sheet on the film with PET-MAD and D3, 16 runs (192 atoms): 488 to 885 s each on 4 vCPUs (AMD EPYC).", "r²SCAN+rVV10 relaxation of the stack in our DFT code, 16 runs (192 atoms): 88 to 141 s each on 16 vCPUs (AMD EPYC)."]}